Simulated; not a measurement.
{"formula": "SrRh", "space_group": "P6_3/mmc", "property": "plasma frequency and Fermi velocity", "method": {"name": "r²SCAN", "program": "The DFT code and BoltzTraP2 26.3.1", "known_error": "In our tests on 28 metals, its plasma frequencies missed the measured ones by 13% in the median and were mostly too high, most of all in the magnets Fe and FeSn, at 1.7 and 2.6 times the measured."}, "notes": ["BoltzTraP2 interpolated the bands from 370 irreducible k-points. The sums over the Fermi surface are at 300 K, without spin–orbit coupling. The plasma frequency is Drude's, unscreened. All electrons are taken to have one mean free path λ, which isn't calculated. Correlations that make electrons heavier are left out."], "caution": "Some of these results are doubtful; see the notes after them.", "structure": {"cell": {"a": 5.108, "c": 4.838}, "sites": [["Sr", "2c", "1/3", "2/3", 0.25], ["Rh", "2a", 0, 0, 0]], "relaxed_in": "r²SCAN", "starting_structure": "a calculated one from the Alexandria database"}, "values": {"plasma_frequency_eV": 4.9, "rms_fermi_velocity_1e5_m_per_s": 8.54, "resistivity_times_mean_free_path_1e-16_ohm_m2": 18.3, "lowest_plasma_frequency_eV": 1.58, "highest_plasma_frequency_eV": 8.2, "resistivity_times_mean_free_path_along_best_axis_1e-16_ohm_m2": 6.71, "resistivity_times_mean_free_path_along_worst_axis_1e-16_ohm_m2": 132}, "ground_state": {"method": "r²SCAN", "program": "dft", "energy_above_hull_meV_per_atom": 4, "magnetic_order": "none"}, "notes_on_the_results": {"notes": ["The plasma frequency is 1.58 eV in the ab plane and 8.20 along c, with a root mean square of 4.90. On their own k-mesh, these sums have 0.34 states per eV and atom at the Fermi level.", "The resistivity times λ is 132 × 10⁻¹⁶ Ω m² in the ab plane and 6.71 along c, with a harmonic mean of 18.3.", "Its free electrons move almost only along one direction. Such a metal often opens a gap by a Peierls distortion, which needs a larger cell or less symmetry than the relaxation allows."]}, "run_times": {"this_property": ["r²SCAN single point with band energies, 5 runs (4 atoms, 8×8×8 k-mesh): from 11 s (bands at 72 k-points) to 15 s (bands at 320 k-points) on 4 vCPUs (AMD EPYC), summing to 64 s.", "BoltzTraP2, band interpolation and Boltzmann transport, 3 runs (4 atoms, 4 bands): from 5 s (72 irreducible k-points) to 8 s (370 irreducible k-points) on 4 vCPUs (AMD EPYC), summing to 19 s.", "Together these used 5.5 vCPU-minutes."]}}